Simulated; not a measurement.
{"formula": "Rh4SbAs3", "space_group": "Pm", "property": "electric field gradients and quadrupole couplings", "method": {"name": "r²SCAN", "program": "dft", "known_error": "In our tests on 74 crystals, 83 quadrupole couplings of various elements lay typically 10% from the measured ones, and within 25% four times in five, though small ones can be far off."}, "notes": ["The gradients are for atoms at rest. Vzz is the tensor's principal value of largest size. A coupling is the size of eQVzz/h, for the isotope's tabulated quadrupole moment Q (Stone, IAEA, INDC(NDS)-0833, 2021). A site's number counts its element's sites in the structure's order.", "Spin–orbit coupling is left out, which can move the gradients at and beside Sb. In our tests it moved some heavy elements' by next to nothing, and Bi's in Bi₂Se₃ by over half."], "caution": "Some of these results are doubtful; see the notes after them.", "values": {"sites": {"Rh1": {"Vzz_1e21_V_per_m2": -2.12, "asymmetry": 0.03}, "Rh2": {"Vzz_1e21_V_per_m2": -0.8, "asymmetry": 0.85}, "Rh3": {"Vzz_1e21_V_per_m2": -2.49, "asymmetry": 0.05}, "Rh4": {"Vzz_1e21_V_per_m2": 1.38, "asymmetry": 0.82}, "Sb": {"Vzz_1e21_V_per_m2": -13.9, "asymmetry": 0.67, "isotope": "121Sb", "quadrupole_coupling_size_MHz": 182, "highest_NQR_line_MHz": 50.9}, "As1": {"Vzz_1e21_V_per_m2": 7.91, "asymmetry": 0.87, "Vzz_axis": "at 85° to its shortest bond (to Rh)", "isotope": "75As", "quadrupole_coupling_size_MHz": 59.5, "highest_NQR_line_MHz": 33.3}, "As2": {"Vzz_1e21_V_per_m2": 12.5, "asymmetry": 0.46, "Vzz_axis": "at 83° to its shortest bond (to Rh)", "isotope": "75As", "quadrupole_coupling_size_MHz": 94.1, "highest_NQR_line_MHz": 48.7}, "As3": {"Vzz_1e21_V_per_m2": 10.8, "asymmetry": 0.85, "Vzz_axis": "at 86° to its shortest bond (to Rh)", "isotope": "75As", "quadrupole_coupling_size_MHz": 81.3, "highest_NQR_line_MHz": 45.3}}}, "structure": {"cell": {"a": 5.756, "b": 3.67, "c": 6.214, "beta": 90.1}, "sites": [["Rh", "1a", 0, 0, 0], ["Rh", "1a", 0.4897, 0, 0.9053], ["Rh", "1b", 0.0079, 0.5, 0.4043], ["Rh", "1b", 0.4872, 0.5, 0.533], ["Sb", "1a", 0.6861, 0, 0.2983], ["As", "1a", 0.1876, 0, 0.6255], ["As", "1b", 0.2891, 0.5, 0.1164], ["As", "1b", 0.791, 0.5, 0.7974]], "relaxed_in": "r²SCAN", "starting_structure": "a calculated one from the Open Quantum Materials Database"}, "ground_state": {"method": "r²SCAN", "program": "dft", "energy_above_hull_meV_per_atom": 40, "magnetic_order": "none"}, "notes_on_the_results": {"notes": ["By Löwdin's projections, As1's p orbital along the axis of Vzz holds 1.07 electrons, and the two across it 1.16 each on average; As2's p orbital along the axis of Vzz holds 1.05 electrons, and the two across it 1.17 each on average; As3's p orbital along the axis of Vzz holds 1.07 electrons, and the two across it 1.16 each on average. These counts move charge from anions to cations, so they compare only between sites with like neighbours, and to about 0.03 electron. In our tests an imbalance of under 0.2 electron followed the gradient poorly.", "At Rh1, Rh2, Rh3, Rh4 and Sb, a coarser mesh of k-points may change the gradient by up to a quarter, or by 0.04 × 10²¹ V/m² where it is small.", "Where the asymmetry is near 1, Vzz's sign and axis say little."]}, "run_times": {"this_property": ["r²SCAN single point with electric field gradients, 2 runs (8 atoms): 38 s (1,400 k-points) and 81 s (2,880 k-points) on 16 vCPUs (AMD EPYC).", "r²SCAN single point (8 atoms, 640 k-points): 29 s on 16 vCPUs (AMD EPYC).", "Together these used 39 vCPU-minutes."]}}